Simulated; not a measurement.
{"formula": "MnPd3Sb", "space_group": "P4/mmm", "property": "relaxed structure and formation energy", "method": {"name": "r²SCAN", "program": "dft", "known_error": "On magnetic metals in our tests, it missed measured formation enthalpies by 0.08 eV per atom and volumes by 2% on average. Its competing phases and elements may have used any of our builds. Put on one zero, their energies agreed within 0.13 meV per atom in nine of ten, but about one magnetic run in fifty ended in another state."}, "notes": ["A learned potential took the relaxation's first steps, and DFT finished it. No distortion of lower symmetry was looked for, except any that an order of spins or orbitals brings, so the crystal may be unstable against one.", "The values with spin–orbit coupling rest on a further run, with no atom moved and the spins started along c. All the others leave it out.", "The hull is built from a list of measured and predicted phases of these elements, in the same method. Most of those were relaxed by a learned potential and then loosely by DFT, which in a few left the potential's cell as it was.", "In our tests the cohesive energies of 22 transition metals missed by 0.4 eV per atom on average, and a compound carries its elements' errors in proportion.", "The states at the Fermi level are averaged over about 0.1 eV.", "A label such as Mn1 counts that element's sites, in the structure's order.", "The formation energy is relative to antiferromagnetic δ-Mn (lower in r²SCAN than its usual form), fcc Pd (ferromagnetic in r²SCAN, unlike the real metal; the moments lower that metal by about 10 meV per Pd atom) and rhombohedral Sb.", "Our list of phases has no other structure of this formula, so none was compared.", "r²SCAN can give a metal moments that are too large, or that the real one lacks, and can choose the wrong order."], "structure": {"cell": {"a": 5.732, "c": 7.595}, "sites": [["Mn", "1a", 0, 0, 0], ["Mn", "2e", 0, 0.5, 0.5], ["Pd", "1b", 0, 0, 0.5], ["Pd", "8r", 0.2485, 0.2485, 0.2468], ["Sb", "1d", 0.5, 0.5, 0.5], ["Sb", "2f", 0, 0.5, 0]], "relaxed_in": "r²SCAN", "before_relaxation": {"source": "a calculated one from the Alexandria database", "space_group": "P4/mmm", "cell": {"a": 5.698, "c": 7.774}, "sites": [["Mn", "1a", 0, 0, 0], ["Mn", "2e", 0, 0.5, 0.5], ["Pd", "1b", 0, 0, 0.5], ["Pd", "8r", 0.248, 0.248, 0.2482], ["Sb", "1d", 0.5, 0.5, 0.5], ["Sb", "2f", 0, 0.5, 0]]}}, "values": {"formation_energy_eV_per_atom": -0.398, "energy_above_hull_meV_per_atom": 88, "cohesive_energy_eV_per_atom": 4.01, "band_gap_eV": 0.0, "states_at_fermi_level_per_eV_per_atom": 0.63, "unenhanced_sommerfeld_coefficient_mJ_per_K2_per_mol_of_atoms": 1.5, "density_g_per_cm3": 9.9, "volume_Å3_per_atom": 16.63, "magnetic_order": "ferromagnetic", "kind_of_order_is_decided_in_this_method": true, "net_moment_μB_per_formula_unit": 4.24, "formation_energy_with_spin_orbit_eV_per_atom": -0.392, "band_gap_with_spin_orbit_eV": 0.0, "states_at_fermi_level_with_spin_orbit_per_eV_per_atom": 0.62, "dimensions_of_bonding": 3, "is_polar": false, "nearest_neighbours_Å": {"Mn–Pd": 2.75, "Pd–Sb": 2.76, "Pd–Pd": 2.79}, "neighbours": {"Mn1": "8 Pd at 2.75 Å and 4 Sb at 2.87 Å [cuboctahedron]", "Mn2": "10 Pd (8 at 2.79 and 2 at 2.87 Å) and 2 Sb at 2.87 Å [cuboctahedron]", "Pd1": "8 Pd at 2.79 Å and 4 Mn at 2.87 Å [cuboctahedron]", "Pd2": "3 Mn (1 at 2.75 and 2 at 2.79 Å), 3 Sb (2 at 2.76 and 1 at 2.80 Å) and 5 Pd (1 at 2.79, 2 at 2.85 and 2 at 2.88 Å)", "Sb1": "8 Pd at 2.80 Å and 4 Mn at 2.87 Å [cuboctahedron]", "Sb2": "8 Pd at 2.76 Å and 2 Mn at 2.87 Å"}, "lowest_mixture_of_other_formulas": [{"formula": "Pd2Sb", "space_group": "Cmc2_1", "share_of_atoms": 0.6, "formation_energy_eV_per_atom": -0.446, "structure_is_from": "the Materials Project"}, {"formula": "MnPd", "space_group": "P4/mmm", "share_of_atoms": 0.4, "formation_energy_eV_per_atom": -0.544, "structure_is_from": "the Materials Project"}], "energy_above_that_mixture_meV_per_atom": 88}, "run_times": {"relaxation_and_ground_state": ["The learned potential PET-OMat, first guess at the structure, which DFT may not use (15 atoms): 7 s on 4 vCPUs (Intel Xeon).", "r²SCAN single point, 5 runs (15 atoms, spin-polarised): from 44 s (36 k-points) to 61 s (180 k-points, light settings) on 4 vCPUs (Intel Xeon), summing to 4.3 min.", "r²SCAN single point, 9 runs (spin-polarised): from 15 s (15 atoms, 256 k-points, light settings) to 2.7 min (60 atoms, 64 k-points, light settings) on 16 vCPUs, summing to 9.2 min.", "r²SCAN relaxation, 3 runs (spin-polarised): from 27 s (15 atoms, 150 k-points, 6 steps) to 81 s (30 atoms, 100 k-points, 5 steps) on 16 vCPUs (Intel Xeon), summing to 2.9 min.", "r²SCAN single point with band energies (15 atoms, 392 k-points, bands at 90 k-points, spin-polarised): 55 s on 16 vCPUs (Intel Xeon).", "r²SCAN single point with density of states (15 atoms, 72 k-points, 576-point k-mesh for the density of states, spin-polarised): 25 s on 16 vCPUs (Intel Xeon).", "r²SCAN+SOC single point with density of states (15 atoms, 72 k-points, 576-point k-mesh for the density of states): 72 s on 16 vCPUs (Intel Xeon).", "Together these used 4.2 vCPU-hours."]}}